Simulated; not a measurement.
{"formula": "LiCoRuF6", "space_group": "P-31c", "property": "Mössbauer parameters", "of": {"nucleus": "99Ru"}, "method": {"name": "r²SCAN", "program": "dft", "known_error": "In our tests its isomer shifts missed 11 measured ones by 0.06 mm/s on average, of a range of 1.9."}, "notes": ["The parameters are for atoms at rest. Velocities are for the γ ray of 89.4 keV. They are calculated without the U, on the structure and in the magnetic order that r²SCAN+U gave. The coupling is eQVzz, for the excited level's tabulated quadrupole moment Q of +231 mb (Stone, IAEA, INDC(NDS)-0833, 2021).", "The hyperfine field rests on the calculated magnetic order, leaves out its orbital and dipolar parts, which can be as large, and isn't given as a value. In our tests on two oxides, with parallel spins, it was 0.9 and 2.9 times the measured one.", "The isomer shift is against Ru metal, from the density at the nucleus by a straight line that is fitted to the measured shifts of 11 sites. Four of those are complex ions, which we calculated in salts of our own choice. We haven't compared this nucleus's calculated couplings with measured ones.", "The gradients are those of the magnetic state, whose order, uneven filling of the orbitals or slight distortion can give a site a gradient or an asymmetry that the structure's symmetry forbids.", "The gradient at Ru depends on how its open d shell is filled, which spin–orbit coupling, left out here, can change. In our tests on four salts of Fe with nearly degenerate d orbitals, the splittings were mostly 1.6 to 3 times too large.", "The remaining notes are on the crystal's structure and ground state.", "r²SCAN+U can choose the wrong magnetic order, or give one to a crystal that really has none."], "caution": "The crystal's structure or ground state is in some doubt; see the notes after the results.", "structure": {"cell": {"a": 5.064, "c": 8.819}, "sites": [["Li", "2c", "1/3", "2/3", 0.25], ["Co", "2d", "2/3", "1/3", 0.25], ["Ru", "2b", 0, 0, 0], ["F", "12i", 0.0062, 0.3324, 0.1277]], "relaxed_in": "r²SCAN+U (U = 2.3 eV on Co)", "starting_structure": "a calculated one from the Alexandria database"}, "values": {"sites": {"Ru": {"isomer_shift_mm_per_s": -0.81, "quadrupole_coupling_mm_per_s": 1.47, "Vzz_1e21_V_per_m2": 19.0, "asymmetry": 0, "Vzz_axis": "along c", "contact_hyperfine_field_T": null}}}, "ground_state": {"method": "r²SCAN+U", "program": "dft", "energy_above_hull_meV_per_atom": 34, "magnetic_order": "ferromagnetic", "kind_of_order_is_decided_in_this_method": false}, "notes_on_the_results": {"notes": ["At Ru the calculation gives a contact hyperfine field of −22.5 T, counted as positive along the crystal's net spin moment.", "By Löwdin's projections, Ru's d orbitals hold 6.20 electrons, and dxy + dx²−y² − (dxz + dyz)/2 − dz² is +0.50, with z along the axis of Vzz. These counts move charge from anions to cations, so they compare only between sites with like neighbours, and to about 0.03 electron. A positive imbalance makes Vzz more positive, but uneven p orbitals, which aren't counted, often outweigh it.", "The remaining notes are on the crystal's structure and ground state.", "The magnetic order is undecided, since the lowest states are too close to rank with confidence.", "The electrons with a U may settle in several states, and this is the lowest that a search found in this cell.", "The crystal has moments on Ru, which has no U, and in our tests on such compounds the gap in r²SCAN+U was typically a third of HSE06's.", "The ground state leaves out spin–orbit coupling, which is strong on Ru, and can change or remove the moments, and with them the order and any gap."]}, "run_times": {"this_property": ["r²SCAN single point (18 atoms, 48 k-points, spin-polarised): 45 s on 4 vCPUs (Intel Xeon).", "r²SCAN single point, 2 runs (18 atoms, 320 k-points, spin-polarised): 27 to 29 s each on 16 vCPUs (Intel Xeon).", "r²SCAN single point with electric field gradients (18 atoms, 320 k-points, spin-polarised): 22 s on 16 vCPUs (Intel Xeon).", "Together these used 24 vCPU-minutes."]}}